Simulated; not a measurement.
{"formula": "TlSrTiCl6", "space_group": "Cc", "property": "effective masses", "method": {"name": "r²SCAN+U+rVV10 without spin–orbit coupling or phonons, as the bare bands' conductivity masses, averaged over each edge's carriers at 300 K", "program": "The DFT code and BoltzTraP2 26.3.1"}, "notes": ["A carrier's mass is the harmonic mean over directions.", "The distance to the next band is the least at one k-point, among the states within 0.1 eV of the edge.", "A density-of-states mass is that of one band with both spins which would hold as many carriers.", "The moments are held in their order, which a real crystal may have lost at 300 K. Another order, even of nearly the same energy, can halve or double a heavy mass.", "Values are capped at 50 mₑ. A heavier mass is only rough, and the interpolation's noise can make it far too light.", "These masses can depend strongly on the U, and with the same U two codes differed by a quarter in one of our tests. Real carriers in such a crystal may hop as small polarons, which are left out.", "Coordinates of k are in the reciprocal axes of the conventional cell.", "The remaining notes are on the crystal's structure and ground state.", "In our tests on five chlorides and bromides, the gap in r²SCAN with a U was up to 1.5 eV too narrow.", "r²SCAN+U+rVV10 can choose the wrong magnetic order, or give one to a crystal that really has none.", "A U can give moments to a compound with one d electron that really has none, as it does the metal SrVO₃, and VO₂, whose ions really pair.", "With a U, an order of the d orbitals can distort a crystal far more than it really does."], "caution": "Some of these results are doubtful; see the notes after them.", "structure": {"cell": {"a": 6.834, "b": 12.068, "c": 11.212, "beta": 90.28}, "sites": [["Tl", "4a", 0, 0.0009, 0], ["Sr", "4a", 0.0009, 0.3341, 0.2942], ["Ti", "4a", 0.0014, 0.3328, 0.86], ["Cl", "4a", 0.0762, 0.1641, 0.7465], ["Cl", "4a", 0.2033, 0.4538, 0.7417], ["Cl", "4a", 0.2058, 0.125, 0.2443], ["Cl", "4a", 0.2719, 0.2787, 0.9867], ["Cl", "4a", 0.2858, 0.2714, 0.4894], ["Cl", "4a", 0.4484, 0.0032, 0.4848]], "relaxed_in": "r²SCAN+U+rVV10 (U = 1.4 eV on Ti)", "starting_structure": "a calculated one from the Alexandria database"}, "values": {"electron_mass_mₑ": 12, "electron_masses_by_direction_mₑ": {"along a": 4.9, "along b": 33, "along c": "over 50"}, "electron_density_of_states_mass_mₑ": 8.4, "effective_density_of_conduction_states_at_300_K_per_cm3": 6.1e+20, "conduction_bottom_at": "Γ", "distance_to_the_next_conduction_band_of_its_spin_eV": 0.0, "distance_to_the_conduction_bottom_of_the_other_spin_eV": 0.59, "hole_mass_mₑ": 6.8, "hole_masses_by_direction_mₑ": {"along b": 4.5, "at 3° from [10−1]": 6.8, "at 24° from [101]": 13}, "hole_density_of_states_mass_mₑ": 4.1, "effective_density_of_valence_states_at_300_K_per_cm3": 2.1e+20, "valence_top_at": "zone-boundary point k = (0, 1, 0)", "distance_to_the_next_valence_band_of_its_spin_eV": 0.0, "distance_to_the_valence_top_of_the_other_spin_eV": 1.36}, "ground_state": {"method": "r²SCAN+U+rVV10", "program": "dft", "energy_above_hull_meV_per_atom": 36, "magnetic_order": "ferromagnetic", "kind_of_order_is_decided_in_this_method": false}, "notes_on_the_results": {"notes": ["Electrons, whose edge lies at Γ: 4.94 mₑ along a, 32.7 along b and 55 along c, with a harmonic mean of 11.9. Their density-of-states mass, that of one band with both spins which would hold as many carriers as all their valleys do, is 8.36 mₑ. At the edge's own wavevector, the next band of its spin lies 0.01 eV higher. Among the states within 0.1 eV of the edge, that vertical distance falls to zero. The other spin's edge lies about 0.59 eV higher.", "The remaining notes are on the crystal's structure and ground state.", "The crystal's relaxation moved far from the starting structure.", "The crystal's relaxation began in space group P-31c with 18 atoms in the primitive cell, and didn't keep that symmetry.", "The magnetic order is undecided, since the lowest states are too close to rank with confidence.", "The gap depends on the order: in r²SCAN+U+rVV10 and on the same k-points, another state, with opposed spins and no net moment, has a gap that is 0.08 eV wider."], "on_the_method": {"known_error": "We have no test on magnets or on bands as narrow as its electrons' and holes', whose masses depend strongly on the functional and the U, and whose real carriers often hop as small polarons."}}, "run_times": {"this_property": ["r²SCAN+U+rVV10 single point with band energies, 5 runs (18 atoms, 96 k-points, spin-polarised): from 41 s (bands at 39 k-points) to 2.9 min (bands at 320 k-points) on 16 vCPUs (Intel Xeon), summing to 9.5 min.", "BoltzTraP2, band interpolation and Boltzmann transport (18 atoms, 6 bands, 288 irreducible k-points): 4 s on 4 vCPUs (Intel Xeon).", "Together these used 2.5 vCPU-hours."]}}